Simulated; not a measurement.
{"formula": "Sc6In2ON", "space_group": "Fm-3m", "property": "optical response and colour of a metal", "method": {"name": "r²SCAN", "program": "dft", "known_error": "In our tests on 21 metals, its reflectance near 633 nm missed the measured one by 4 percentage points in the median, but by 19 to 28 in copper, TiN and AuAl₂, and in an earlier test by 38 in VN."}, "notes": ["The spectrum is that of independent particles, without local fields or spin–orbit coupling. The free electrons' damping isn't calculated, but taken as 0.1 eV. The transitions between bands are smeared by 0.1 eV, and their lifetimes, which would smooth peaks and dips, are left out.", "A reflectance is a flat surface's at normal incidence, and the colour is that of its mirror reflection in daylight. They and ε are means over polarisations. The film is free-standing and has that mean ε, and the sunlight is AM1.5G. The sphere is far smaller than the wavelength, and a value for a range is a mean over photon energy. The dip is the lowest clear local minimum from 390 to 750 nm, and its place is only rough.", "The lowest plasmon is taken as the first energy at which ε₁ rises through zero with an ε₂ under 2, or under 5 if that zero is sharp. The strongest peak of energy loss can lie far higher."], "structure": {"cell": {"a": 8.89}, "sites": [["Sc", "24e", 0.2527, 0, 0], ["In", "8c", 0.25, 0.25, 0.25], ["O", "4a", 0, 0, 0], ["N", "4b", 0.5, 0.5, 0.5]], "relaxed_in": "r²SCAN", "starting_structure": "a calculated one from the Alexandria database"}, "values": {"unscreened_plasma_energy_of_free_electrons_eV": 3.05, "lowest_plasmon_eV": 0.67, "interband_onset_eV": null, "width_of_clear_window_above_plasmon_eV": 0.0, "reflectance_percent": {"450 nm": 50, "550 nm": 47, "633 nm": 49, "650 nm": 54}, "permittivity_at_633_nm": {"ε1": 0.96, "ε2": 16}, "dip_in_reflectance": {"wavelength_nm": 590, "reflectance_percent": 44}, "interband_ε2": {"0.5 eV": 3.7, "0.75 eV": 3.5, "1 eV": 11, "1.25 eV": 12, "1.5 eV": 17, "2 eV": 15, "3 eV": 12, "5 eV": 7.1}, "colour_CIELAB": {"L*": 75, "a*": -3, "b*": -4, "C*": 5}, "sunlight_absorbed_by_an_opaque_piece_percent": 52, "daylight_through_a_10_nm_film_percent": 25, "absorption_of_a_small_sphere_in_water_um2_per_um3": {"400 to 700 nm": 15, "700 to 1350 nm": 3.4}, "mean_interband_ε2_from_800_to_2500_nm": 9.5}, "ground_state": {"method": "r²SCAN", "program": "dft", "energy_above_hull_meV_per_atom": 0, "magnetic_order": "none"}, "notes_on_the_results": {"notes": ["With the transitions between bands, the lowest plasmon lies at 0.67 eV, where the mean ε₁ rises through zero and ε₂, with the free electrons' part, is 4.9. With such a loss a zero counts only if its width is under a fifth of its energy, and this one's width is 0.10 eV, which depends on the assumed damping.", "Up to 8 eV, the mean ε₂ of the transitions between bands has local peaks of 32 at 1.7 eV, 23 at 2.4 eV, 9.5 at 4.0 eV and 10 at 5.4 eV. It is already over 1 at 0.3 eV, the lowest energy that is looked at, so no onset is given. It is over 1 at the plasmon, so no clear window, in which it would stay under 1, opens there.", "Between 0.5 and 5 eV, a small sphere of it in water absorbs with its most prominent peak at 4.44 eV, where its cross-section for each volume is 66 μm² per μm³ and ε is −0.90 + 6.0i. The sphere's plasmon needs ε₁ near −3.5 and a small ε₂."]}, "run_times": {"this_property": ["r²SCAN single point with independent-particle optics (10 atoms, 7×7×7 k-mesh, 82 empty bands): 13 min on 4 vCPUs (AMD EPYC)."]}}